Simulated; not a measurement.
{"material": "HfSb", "space_group": "P2_13 (198)", "method": "Plane-wave PAW DFT in our DFT code, on a perfect, fully ordered crystal, which may really be disordered, or stable only at another pressure or temperature. The main method, r²SCAN, relaxed it at 0 K within its space group, and searched its primitive cell for a lower electronic or magnetic state. Its Fermi surface is in r²SCAN, PBEsol, LAK (the meta-GGA of Lebeda, Aschebrock and Kümmel), HSE06 and r²SCAN with spin–orbit coupling, all from that structure and any moments, with no further search. Spin–orbit coupling is left out unless it's named. The interpolated bands were cut into sheets at a row of energies, for a thermal mean at 295 K, and Chambers's formula was summed over the electrons' semiclassical orbits on them, without magnetic breakdown. Except in any section on phonons, the scattering isn't calculated. Every state is assumed to have either the same mean free path λ or the same relaxation time, whose size then cancels from the weak-field Hall coefficient.", "definitions": "The Hall tensor R is that of E = (R B) × J, and is negative for electrons. Its mean is a third of its trace. The Hall density is 1/|eR|, from that mean, and counts the carriers only for a single round pocket. ρλ is the resistivity times an equal path, and its mean is that of the mean conductivity. The Hall mobility is the size of the mean R over the mean resistivity, so in an anisotropic metal it mixes directions. It's left out where the anisotropy is extreme, or puts it above the mobility for every choice of axes. The ballistic conductance is per area of the named plane. x lies along a, y in the plane of a and b, and z at right angles to both.", "tests": "Our tests, as shares of a Hall tensor's largest component (or of 0.5e-10 m³/C, if that is more), for assumed scattering: in the main method, finer meshes and sheets moved about 4,000 metals' tensors at 0 K by a median 0.3%, about one in 100 by over 10%, and the worst by 56%. Our own sum over the triangles stands in for the orbits where the usual sheets failed, where ρλ differs over tenfold between directions, or where the tensors at 0 and 295 K lie very far apart. In PBEsol, VASP with BoltzTraP2 repeated 131 cells of up to 8 atoms within a median 2.5% for equal paths and 5% for equal times, though a tenth were over about 20% off, and the worst 73%. The finer settings moved the mean transverse magnetoresistance at 100 T nm by a median 0.3% of itself and up to 20%, where it's over 0.001%. HSE06's k-mesh is twice as coarse as the others', and neither it nor the phonons' meshes were tested.", "lab_check": "Our Hall coefficients missed their lab check, which was fixed beforehand for equal paths. In 15 nonmagnetic compounds at room temperature, two of them silicides and none an aluminide, the main method's differed from the measured ones by a median 59%, with one sign wrong, and 5 of 14 elements' signs were wrong too. For equal times the compounds' differed by 57%, with no sign wrong. With the phonons' own scattering they differed by 39%, with no sign wrong, in the 14 that gave a value. Most of the measurements are of films or were read off figures, and three doubtful ones were left out. Other studies of three of our worst misses, which we looked for only afterwards, differ from those used by up to tenfold and lie nearer to ours, so these figures may overstate our errors up to twofold.", "series": ["The Hf–Sb system: Hall coefficients"], "doubts": ["Some of these results are doubtful; see the notes after them."], "with_the_phonons'_scattering": "Its phonons weren't calculated, so its stability is unchecked too.", "Hall_coefficient_at_295_K_for_assumed_scattering_1e-10_m3_C": {"r²SCAN": {"equal_mean_free_paths": 1.01, "equal_relaxation_times": -0.521}, "PBEsol": {"equal_mean_free_paths": 0.856, "equal_relaxation_times": -0.61}, "LAK": {"equal_mean_free_paths": 0.987, "equal_relaxation_times": -0.584}, "HSE06": {"equal_mean_free_paths": 1.09, "equal_relaxation_times": -0.4}, "r²SCAN with spin–orbit coupling": {"equal_mean_free_paths": 0.668, "equal_relaxation_times": -1.64}}, "its_mean_for_equal_paths": {"sign": "All 5 methods with a value have it positive, though they share that assumption.", "range_across_methods_1e-10_m3_C": 0.422, "as_percent_of_their_mean_size": 46.0, "equal_times_give_the_opposite_sign_in": ["r²SCAN", "PBEsol", "LAK", "HSE06", "r²SCAN with spin–orbit coupling"]}, "by_band_in_r²SCAN_for_equal_paths": {"about": "The bands near the Fermi level, upwards in energy, but for those with next to no part. Two that a screw axis sticks together on a face of the zone count as one.", "bands": [{"percent_of_the_conductivity": 63.6, "part_of_the_mean_Hall_coefficient_1e-10_m3_C": 3.05}, {"percent_of_the_conductivity": 36.4, "part_of_the_mean_Hall_coefficient_1e-10_m3_C": -2.04}]}, "magnetoresistance": {"about": "The rise of the resistivity in a field, in % and to no finer than 0.001, for equal paths. It depends only on the field times the path. A mean is over fields and currents along x, y and z. These values have no lab check.", "transverse_mean": {"r²SCAN": {"100 T nm": 0.79, "1000 T nm": 26.0}, "PBEsol": {"100 T nm": 0.77, "1000 T nm": 25.0}, "LAK": {"100 T nm": 0.8, "1000 T nm": 26.0}, "HSE06": {"100 T nm": 0.79, "1000 T nm": 26.0}, "r²SCAN with spin–orbit coupling": {"100 T nm": 1.5, "1000 T nm": 33.0}}, "longitudinal_mean": {"r²SCAN": {"100 T nm": 0.2, "1000 T nm": 4.9}, "PBEsol": {"100 T nm": 0.2, "1000 T nm": 4.6}, "LAK": {"100 T nm": 0.21, "1000 T nm": 5.1}, "HSE06": {"100 T nm": 0.21, "1000 T nm": 5.3}, "r²SCAN with spin–orbit coupling": {"100 T nm": 0.2, "1000 T nm": 3.3}}}, "Fermi_surface": {"r²SCAN": {"rho_lambda_1e-16_ohm_m2": 18.1, "mean_speed_1e5_m_s": 6.26, "ballistic_conductance_1e15_S_m2": {"(001)": 0.414, "(110)": 0.41, "(111)": 0.421}}, "PBEsol": {"rho_lambda_1e-16_ohm_m2": 18.1, "mean_speed_1e5_m_s": 5.84, "ballistic_conductance_1e15_S_m2": {"(001)": 0.414, "(110)": 0.41, "(111)": 0.421}}, "LAK": {"rho_lambda_1e-16_ohm_m2": 18.0, "mean_speed_1e5_m_s": 6.51, "ballistic_conductance_1e15_S_m2": {"(001)": 0.415, "(110)": 0.412, "(111)": 0.422}}, "HSE06": {"rho_lambda_1e-16_ohm_m2": 18.1, "mean_speed_1e5_m_s": 7.07, "ballistic_conductance_1e15_S_m2": {"(001)": 0.413, "(110)": 0.41, "(111)": 0.423}}, "r²SCAN with spin–orbit coupling": {"rho_lambda_1e-16_ohm_m2": 19.2, "mean_speed_1e5_m_s": 6.03, "ballistic_conductance_1e15_S_m2": {"(001)": 0.389, "(110)": 0.386, "(111)": 0.396}}}, "at_0_K": {"Hall_coefficient_1e-10_m3_C": {"r²SCAN": {"equal_mean_free_paths": 1.03, "equal_relaxation_times": -0.534}}, "largest_change_of_a_component_with_finer_meshes_and_sheets_in_r²SCAN": {"equal_mean_free_paths": {"1e-10_m3_C": 0.007, "percent_of_the_largest_component": 0.7}, "equal_relaxation_times": {"1e-10_m3_C": 0.011, "percent_of_the_largest_component": 2.1}}}, "copper_calculated_likewise": {"Hall_coefficient_at_295_K_1e-10_m3_C": {"with_the_phonons'_scattering": {"r²SCAN": -0.399, "PBEsol": -0.389, "RPBE": -0.477}, "equal_mean_free_paths": {"r²SCAN": -0.357, "PBEsol": -0.358, "LAK": -0.35, "HSE06": -0.375}, "equal_relaxation_times": {"r²SCAN": -0.452, "PBEsol": -0.453, "LAK": -0.444, "HSE06": -0.472}}, "transverse_magnetoresistance_at_100_T_nm_percent": {"r²SCAN": 0.027, "PBEsol": 0.027, "LAK": 0.027, "HSE06": 0.028}}, "structure_in_r²SCAN": {"conventional_cell": {"lengths_A": [5.611, 5.611, 5.611], "angles_deg": [90.0, 90.0, 90.0]}, "primitive_vectors_A": [[5.611, 0.0, 0.0], [0.0, 5.611, 0.0], [0.0, 0.0, 5.611]], "fractional_sites": [["Hf", 0.1061, 0.1061, 0.1061], ["Hf", 0.3939, 0.8939, 0.6061], ["Hf", 0.8939, 0.6061, 0.3939], ["Hf", 0.6061, 0.3939, 0.8939], ["Sb", 0.4068, 0.4068, 0.4068], ["Sb", 0.0932, 0.5932, 0.9068], ["Sb", 0.5932, 0.9068, 0.0932], ["Sb", 0.9068, 0.0932, 0.5932]]}, "notes_on_the_results": {"doubts": ["In HSE06 the program warned of a possible lower state, with a gap or unpaired spins, though true metals can get that warning too. None was searched for.", "The mean Hall coefficient's sign depends on the scattering: r²SCAN's for equal paths is the opposite of that for equal times, and so may be wrong.", "In r²SCAN its bands' parts of the mean Hall coefficient for equal paths nearly cancel, so unequal scattering could change even its sign."]}, "run_times": ["r²SCAN relaxation of the crystal, with a search for lower electronic states, in our DFT code (8 atoms): 186 s on 32 vCPUs (AMD EPYC).", "r²SCAN Fermi sheets at 295 K, with their orbits in a magnetic field, in our DFT code (8 atoms): 42 s on 16 vCPUs (Intel Xeon).", "r²SCAN Fermi sheets at 0 K, with their orbits in a magnetic field, in our DFT code, 2 runs (8 atoms): 34 to 42 s each on 16 vCPUs (AMD EPYC, Intel Xeon).", "PBEsol Fermi sheets at 295 K, with their orbits in a magnetic field, in our DFT code (8 atoms): 29 s on 16 vCPUs (AMD EPYC).", "LAK Fermi sheets at 295 K, with their orbits in a magnetic field, in our DFT code (8 atoms): 84 s on 16 vCPUs (Intel Xeon).", "HSE06 Fermi sheets at 295 K, with their orbits in a magnetic field, in our DFT code (8 atoms): 57 s on 16 vCPUs (AMD EPYC).", "r²SCAN with spin–orbit coupling Fermi sheets at 295 K, with their orbits in a magnetic field, in our DFT code (8 atoms): 428 s on 16 vCPUs (Intel Xeon)."]}